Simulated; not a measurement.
{"formula": "Fr2NaMoI6", "space_group": "Fm-3m", "property": "orbital make-up of the electronic states", "method": {"name": "r²SCAN+U+rVV10 (U = 2.7 eV on Mo), with Löwdin's projections of the states", "program": "our DFT code", "known_error": "In our tests on eleven compounds of Cr to Ni, VASP's U, which acts on other orbitals than our DFT code's, gave the d states 1 to 9 points more of the valence edge, in one made the lowest empty state another band's, and moved the d states' centre up by up to 0.4 eV and the anion's p down by up to 0.6 in the five where those were compared, while another choice of orbitals often changes a share by 10 to 60% of itself."}, "notes": ["Our DFT code projects the states on free atoms' orbitals, made orthogonal by Löwdin's method, and our own script averages over energy, so counts and shares are approximate.", "A shell's centre is the mean energy of the middle 80% of its filled states, over all its element's atoms, and its marks are the means around their 10% and 90% points. Its count includes its share of the bonds, so a formally empty shell has one too.", "Energies are from the valence-band top, and states are counted down to −17 eV. A shell may have gaps between its marks, so its centre is a mean and needn't be a level. Weight in a distant band can pull a mark far out, and the centre too.", "The U lowers the filled states of the shell that it acts on and raises the empty ones, so these figures depend on its size.", "The shares of the highest filled and the lowest empty state are means over any states that are degenerate with them. Those within 0.3 eV can differ, since a flatter band nearby can outweigh that state.", "The rest of the states lies in shells that aren't named, such as most elements' outer s, or in no orbital, as between the atoms. Most metals' empty p shells aren't projected on, so their neighbours' counts and shares take in part of that weight.", "These states are calculated without spin–orbit coupling, which would split I 5p.", "The remaining notes are on the crystal's structure and ground state.", "Nearly all the compounds of Fr from which the hull is built are copies of like elements' compounds, so a missing competing phase is likelier than usual.", "r²SCAN+U+rVV10 can choose the wrong magnetic order, or give one to a crystal that really has none."], "caution": "The crystal's structure or ground state is in some doubt; see the notes after the results.", "structure": {"cell": {"a": 11.842}, "sites": [["Fr", "8c", 0.25, 0.25, 0.25], ["Na", "4a", 0, 0, 0], ["Mo", "4b", 0.5, 0.5, 0.5], ["I", "24e", 0.2609, 0, 0]], "relaxed_in": "r²SCAN+U+rVV10 (U = 2.7 eV on Mo)", "starting_structure": "a guess, made by putting other elements into another crystal's structure, with its cell estimated from like compounds, by learned potentials and a fit to DFT's volumes"}, "values": {"filled_shells": {"Mo 4d": {"electrons_per_atom": 4.8, "centre_eV": -2.71, "lower_mark_eV": -4.4, "upper_mark_eV": -0.6}, "I 5p": {"electrons_per_atom": 5.5, "centre_eV": -1.38, "lower_mark_eV": -3.0, "upper_mark_eV": -0.3}}, "shares_within_0.3_eV_of_the_valence_band_top_percent": {"I 5p": 99, "Mo 4d": 1, "the rest": 1}, "shares_within_0.3_eV_of_the_conduction_band_bottom_percent": {"Mo 4d": 53, "I 5p": 29, "the rest": 19}, "shares_of_the_highest_filled_state_percent": {"I 5p": 100}, "shares_of_the_lowest_empty_state_percent": {"Mo 4d": 55, "I 5p": 22, "the rest": 23}}, "ground_state": {"method": "r²SCAN+U+rVV10", "program": "our DFT code", "energy_above_hull_meV_per_atom": 20, "magnetic_order": "antiferromagnetic"}, "notes_on_the_results": {"notes": ["The remaining notes are on the crystal's structure and ground state.", "The ground state's band edges weren't searched for again with spin–orbit coupling, so its gap with that may be too wide.", "The gap in r²SCAN+U+rVV10 may be too narrow, but a U on Mo or W can also open a gap in a crystal that is really a metal."]}, "run_times": {"this_property": ["Our DFT code, r²SCAN+U+rVV10 single point with density of states (20 atoms, 3×3×3 k-mesh, 245-point k-mesh for the density of states, spin-polarised): 92 s on 16 vCPUs (AMD EPYC)."]}}